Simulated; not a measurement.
{"formula": "TmAl2", "space_group": "Fd-3m", "property": "surface energy and work function", "of": {"face": "(1 1 0)", "terminations": ["TmAl, with Al at 1.37 Å beneath it as cut", "Al, with TmAl at 1.37 Å beneath it as cut"]}, "method": {"name": "r²SCAN on a slab", "program": "our DFT code", "known_error": "In our r²SCAN tests, work functions were 0.2 eV too low on average and up to 0.7 (37 faces of 16 crystals), and five elements' mean surface energies within 21% of measurement; compounds' are untested."}, "notes": ["The surface stress is rough: in our test on one face of a metal, it went from 0.8 to 1.9 N/m with the mesh and the thickness.", "The cut breaks 32.9 Tm–Al (3.22 Å), 14.1 Al–Al (2.74 Å) and 4.7 Tm–Tm (3.36 Å) bonds per nm², for the two new faces together.", "The slab's two sides differ, so its energy and stress are their means, and any pair of numbers is in the order of the terminations.", "The slab is bare and stoichiometric. A learned potential (PET-OMat) chose its cut and starting positions, from which r²SCAN relaxed it, with its middle held. A reconstruction may have been missed, and no other thickness was tried.", "The remaining notes are on the crystal's structure and ground state.", "Tm is calculated as trivalent, with its 4f electrons held in the core, so their moment and levels are left out. Its PAW file is pslibrary's, regenerated with an added f projector that was set by agreement with VASP."], "caution": "The crystal's structure or ground state is in some doubt; see the notes after the results.", "values": {"mean_surface_energy_J_per_m2": 1.56, "work_function_eV": [3.44, 4.39], "mean_tensile_surface_stress_averaged_over_directions_N_per_m": 0.9, "outer_atoms_move_out_from_slab_middle_A": [{"Tm": -0.13, "Al": -0.06}, {"Al": -0.12}]}, "structure": {"origin_choice": 2, "cell": {"a": 7.756}, "sites": [["Tm", "8a", 0.125, 0.125, 0.125], ["Al", "16d", 0.5, 0.5, 0.5]], "relaxed_in": "r²SCAN", "starting_structure": "a calculated one from the Materials Project", "slab": {"atoms": 30, "thickness_A": 13.7, "surface_cell": {"a": 5.48, "b": 7.76, "gamma": 90.0}}}, "ground_state": {"method": "r²SCAN", "program": "our DFT code", "energy_above_hull_meV_per_atom": 0, "magnetic_order_without_4f_moments": "none"}, "notes_on_the_results": {"notes": ["Another cut of this face gives 1.49 J/m².", "The remaining notes are on the crystal's structure and ground state.", "Learned potentials relaxed some other structures of this formula and put them higher, and DFT didn't calculate them, so one may still be lower."]}, "run_times": {"this_property": ["The learned potential PET-OMat, first guess at the structure, which DFT may not use (6 atoms): 8 s on 4 vCPUs (AMD EPYC).", "The learned potential PET-OMat, screening and relaxations of candidate slabs, 3 runs (at most 112 atoms): from 28 s (1 face) to 75 s (7 faces) on 16 vCPUs, summing to 2.3 min.", "Our DFT code, r²SCAN relaxation in a fixed cell, 7 runs (cell with vacuum): from 9 s (18 atoms, 49 k-points, 4 steps) to 40 s (36 atoms, 28 k-points, 4 steps) on 16 vCPUs (AMD EPYC), summing to 3.4 min.", "Our DFT code, r²SCAN single point, 10 runs: from 13 s (18 atoms, 100 k-points, cell with vacuum) to 71 s (36 atoms, 60 k-points, cell with vacuum) on 16 vCPUs, summing to 5.5 min.", "Our DFT code, r²SCAN single point, 3 runs (6 atoms): from 34 s (1,500 k-points) to 67 s (1,680 k-points) on 4 vCPUs (AMD EPYC), summing to 2.3 min.", "Together these used 3.1 vCPU-hours.", "These runs were for 7 cuts of its faces together."]}}